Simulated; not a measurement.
{"film": "hydrogenated amorphous silicon carbonitride (SiCN:H) with 39% H", "guest": "Ga", "method": "Plane-wave PAW DFT in our DFT code, at Γ, in fixed periodic cells with one added atom of the guest. Many starts were proposed by a learned potential, and r²SCAN found every structure here, with a cutoff of 330 eV, coarse grids and a held total spin. Energies are single points at those structures, with a free spin and the program's search for lower electronic states, in r²SCAN, r²SCAN+rVV10 and PBEsol at 570 eV, and in HSE06 and DD-PBE0 at 510 eV. (The cutoffs are smooth, and the program's warnings quote their upper ends, 10% higher.) Another method may prefer another site, spin or path than r²SCAN's. DD-PBE0 is PBE0 with 1/ε∞ of exact exchange, here 0.3. A full shell with a wide gap was tested for a magnetic state only in r²SCAN. There is no spin–orbit coupling, and no thermal or zero-point term. A cell's highest filled and lowest empty Kohn–Sham levels are given where they lie at the guest, shifted for its images, which can put them outside the gap.", "cells": "The film is modelled by 5 periodic cells, with no surface, which were chosen from 12 for a low energy and a wide gap. Each was built from chosen groups, with no dangling bond, by Wooten, Winer and Weaire's bond switching on our own rough springs, at a chosen 1.9 g/cm³, so its chemistry is assumed, and a deposited film has more defects. The learned potential PET-MAD-S 1.6 then relaxed each, with or without a brief anneal, and kept whichever of 50 or more local disturbances lowered it, and r²SCAN+rVV10 relaxed it to zero stress. This record uses 4 of them.", "check_against_measurements": "We found no measured energy of solution or charge level to check these against. Ten ions' bonds in silica, two silicate glasses and As₂Se₃ were a mean of 3.7% from those in X-ray absorption, and mostly too long, which missed our mark of 3%. The measured ions have compensating charges nearby, which these lack, and six are in a glass of another composition.", "known_errors": "Cells scatter by a median 0.14 eV, and in 10 trials another seed's first search moved the stablest energy by a mean of 0.15 eV (each about 6% of a typical one), and at worst by 0.65 eV. In cells four times as large, 9 energies at charge +1 moved by a mean of 0.02 eV (about 1%), 16 at +2 by 0.10 eV (2%), and 10 at higher charges by 0.25 eV (5%), and at worst by 0.53 eV. About a tenth of charged sites have a potential that is centred away from the guest, and can be further off. VASP's r²SCAN, at the same structures, differed from 21 energies of solution by a mean of 0.04 eV (1.5%). A search twice as hard found a site over 0.1 eV lower for 16 of 81 charges, and ended that much higher for 3. Real films have rarer and deeper sites, and other defects, than a few small cells do, and their density may differ.", "film_alone": {"atoms_in_a_cell": {"Si": 36, "N": 22, "C": 28, "H": 54}, "density_g_per_cm3": 1.89, "r²SCAN_permittivity_at_Γ_as_a_median_of_three_cells": {"static": 4.92, "optical": 3.31}, "gap_at_Γ_eV": {"r²SCAN": 4.04, "r²SCAN+rVV10": 3.95, "PBEsol": 3.52, "HSE06": 4.76, "DD-PBE0": 5.89}}, "definitions": "An energy of solution is that of moving one atom from its own crystal (orthorhombic (α) Ga, relaxed in each semilocal method on a dense mesh), or from the vacuum, to the lowest site found in a cell. Any electrons go to or from the middle of that method's gap. A real contact sets another Fermi level, and each eV higher adds the charge × 1 eV, so a negative energy needn't mean that the metal dissolves. A charge is the whole cell's, and needn't be the guest's oxidation state. Its images are corrected by Kumagai and Oba's scheme. Charges from 0 to +3 were tried. A learned potential relaxed over 100 starts in a cell, in its voids and its bonds, and at each charge r²SCAN relaxed the lowest few and some others. The guest replaces no atom, so a slow reaction with the film could end lower. A charge has values only if r²SCAN leaves no loose electron, hole or spin in the film in at least half of the cells, though the film's own bonds may take up or give a pair of electrons. A level under 0 or over the gap lies in a band. Two of the film's atoms count as bonded up to 0.33 Å over their covalent radii's sum, unless both are Si, Ge, B or P and they share two or more N, O or C neighbours. A bond is listed as broken or made only if their distance also changes by over 0.5 Å, and a metal's contacts with metals, Si or Ge aren't listed.", "stablest_charge_at_mid-gap": {"r²SCAN": "+1", "r²SCAN+rVV10": "+1", "PBEsol": "+1", "HSE06": "+1", "DD-PBE0": "+1"}, "its_mean_energy_of_solution_eV": {"from_its_crystal": {"r²SCAN": 1.56, "r²SCAN+rVV10": 1.44, "PBEsol": 1.44}, "from_the_free_atom": {"r²SCAN": -1.27, "r²SCAN+rVV10": -1.59, "PBEsol": -1.62, "HSE06": -1.24, "DD-PBE0": -1.3}}, "references'_moments_μB": {"the_free_atom": 1.0}, "mean_charge_levels_over_the_valence_edge_eV": {"r²SCAN": {"+3/+2": -0.41, "+2/+1": -0.41, "+1/0": 2.02}, "r²SCAN+rVV10": {"+3/+2": -0.4, "+2/+1": -0.4, "+1/0": 2.01}, "PBEsol": {"+3/+1": -0.45, "+1/0": 2.05}, "HSE06": {"+3/+1": 0.13, "+1/0": 2.71}, "DD-PBE0": {"+3/+1": 0.73, "+1/0": 3.31}}, "methods_agree_on": {"the_stablest_charge": true, "the_sign_from_its_crystal": true, "the_sign_from_the_free_atom": true}, "by_charge": {"0": {"mean_from_its_crystal_eV": {"r²SCAN": 1.57, "r²SCAN+rVV10": 1.47, "PBEsol": 1.73}, "mean_from_the_free_atom_eV": {"r²SCAN": -1.27, "r²SCAN+rVV10": -1.56, "PBEsol": -1.33, "HSE06": -0.92, "DD-PBE0": -0.94}, "r²SCAN_lowest_sites": {"cell 1": {"from_its_crystal_eV": 1.8, "film's_bonds_changed": {"broken": {"N–H": 1}}, "neighbours_Å": "H 1.57, N 1.92, N 2.22", "guest's_Bader_charge_e": 0.97, "cell's_moment_μB": 1.0, "guest's_Hirshfeld_moment_μB": 0.56, "highest_filled_level": {"over_the_film's_valence_edge_eV": 1.09, "share_on_the_guest": 0.44}, "lowest_empty_level": {"over_the_film's_valence_edge_eV": 2.77, "share_on_the_guest": 0.43}, "atoms_within_3.6_Å_of_the_guest_xyz": "H 0.15 0.06 1.56; N -0.89 -1.56 -0.68; N 2.06 -0.81 -0.20; H 2.61 0.03 -0.02; H -2.19 -1.00 1.87; Si -0.01 -3.03 -0.51; H -1.08 2.74 -1.07; N 1.51 0.07 -2.78; Si 2.17 -1.31 -1.90; H 1.01 2.87 0.92; H -2.26 0.75 2.11; Si -1.87 -1.57 -2.08; Si 2.37 -2.05 1.02; H -1.14 1.24 -2.90; C -2.28 -0.21 2.62; C 0.91 -3.18 1.11; H -2.67 -0.34 -2.23"}, "cell 2": {"from_its_crystal_eV": 1.93, "film's_bonds_changed": {"broken": {"N–H": 1}}, "neighbours_Å": "H 1.58, N 1.90, N 2.25", "guest's_Bader_charge_e": 0.96, "cell's_moment_μB": 1.0, "guest's_Hirshfeld_moment_μB": 0.52, "highest_filled_level": {"over_the_film's_valence_edge_eV": 1.44, "share_on_the_guest": 0.41}, "lowest_empty_level": {"over_the_film's_valence_edge_eV": 3.18, "share_on_the_guest": 0.39}, "atoms_within_3.6_Å_of_the_guest_xyz": "H -1.24 -0.65 -0.74; N -0.15 1.88 0.23; N -0.12 -0.51 2.19; H -1.07 -0.84 2.35; H -2.61 0.79 0.28; H 2.46 -1.17 0.35; H -0.13 -2.78 0.19; H 2.44 1.09 -0.84; Si 0.95 -1.92 2.18; Si -0.84 2.88 -0.93; C 2.51 -1.26 1.43; Si 0.88 2.77 1.30; H -2.86 -0.63 1.27; C -0.23 -2.97 1.26; H -1.22 -2.60 1.55; N 1.56 1.56 2.40; C -3.13 0.42 1.15; Si 0.21 0.80 3.28"}, "cell 3": {"from_its_crystal_eV": 1.9, "film's_bonds_changed": {"broken": {"N–H": 1}}, "neighbours_Å": "H 1.58, N 1.92", "guest's_Bader_charge_e": 0.95, "cell's_moment_μB": 1.0, "guest's_Hirshfeld_moment_μB": 0.55, "highest_filled_level": {"over_the_film's_valence_edge_eV": 0.96, "share_on_the_guest": 0.43}, "lowest_empty_level": {"over_the_film's_valence_edge_eV": 2.72, "share_on_the_guest": 0.43}, "atoms_within_3.6_Å_of_the_guest_xyz": "H -0.87 -0.66 -1.13; N -0.37 -0.67 1.76; H 2.15 1.55 0.69; N 2.29 -1.01 -1.26; H -0.60 -2.82 0.40; H 0.53 2.82 -0.84; Si -0.49 -2.38 1.82; H 2.60 -0.46 1.55; H -3.02 -0.09 0.69; H 0.39 2.34 2.16; H -0.33 2.26 -2.26; Si -0.34 0.20 3.25; Si 2.31 -0.07 -2.72; C 0.01 3.15 -1.73"}, "cell 4": {"from_its_crystal_eV": 0.65, "film's_bonds_changed": {"broken": {"Si–C": 1}}, "neighbours_Å": "C 2.08, Si 2.39", "guest's_Bader_charge_e": 0.47, "cell's_moment_μB": 1.0, "guest's_Hirshfeld_moment_μB": 0.5, "highest_filled_level": {"over_the_film's_valence_edge_eV": 0.96, "share_on_the_guest": 0.4}, "lowest_empty_level": {"over_the_film's_valence_edge_eV": 2.34, "share_on_the_guest": 0.41}, "atoms_within_3.6_Å_of_the_guest_xyz": "C 1.49 0.83 -1.19; H 1.03 -1.18 1.79; Si -1.10 1.96 0.79; Si 2.68 -0.05 -0.06; H -2.35 0.87 -1.03; C 2.03 -0.75 1.71; H 0.74 -2.80 -0.77; C -2.70 1.32 -0.08; Si 1.35 2.70 -1.00; H -0.78 0.46 -3.24; C -0.13 3.41 -0.06; H 0.07 -2.52 -2.36; H -1.42 2.27 2.22; Si 1.66 0.61 -3.07"}}}, "+1": {"mean_from_its_crystal_eV": {"r²SCAN": 1.56, "r²SCAN+rVV10": 1.44, "PBEsol": 1.44}, "mean_from_the_free_atom_eV": {"r²SCAN": -1.27, "r²SCAN+rVV10": -1.59, "PBEsol": -1.62, "HSE06": -1.24, "DD-PBE0": -1.3}, "r²SCAN_lowest_sites": {"cell 1": {"from_its_crystal_eV": 1.6, "charge_correction_in_that_eV": 0.29, "film's_bonds_changed": {"broken": {"N–H": 1}}, "neighbours_Å": "H 1.51, N 1.89, N 2.08, N 2.09", "guest's_Bader_charge_e": 1.49, "cell's_moment_μB": 0, "atoms_within_3.6_Å_of_the_guest_xyz": "H -0.70 1.21 0.56; N 1.60 -0.92 0.43; N 0.81 -0.03 -1.91; N -1.37 -1.57 -0.03; H -1.94 -1.45 0.82; Si 1.73 -1.51 -1.18; H -1.97 0.18 2.20; H -1.83 1.15 -2.22; H -1.62 2.73 -0.37; Si -0.47 -3.16 0.20; Si 1.83 -2.02 1.74; Si -0.36 -0.44 -3.25; Si -2.48 -1.68 -1.46; H 0.51 2.87 1.66; Si 1.83 1.44 -2.58; C 0.79 -3.17 -1.25; N -1.31 -1.82 -2.73"}, "cell 2": {"from_its_crystal_eV": 1.79, "charge_correction_in_that_eV": 0.31, "film's_bonds_changed": "none", "neighbours_Å": "N 2.25, N 2.46", "guest's_Bader_charge_e": 0.69, "cell's_moment_μB": 0, "atoms_within_3.6_Å_of_the_guest_xyz": "N 1.12 1.83 -0.66; H -1.62 0.20 1.70; N -0.63 2.10 1.13; H -1.64 0.54 -1.82; H 2.10 -1.09 0.86; H 2.07 1.58 -0.98; H 2.14 -0.53 -1.91; C -2.44 1.01 -1.24; Si 1.03 2.69 0.94; H -1.01 1.99 2.07; H -2.98 0.22 -0.71; Si -1.91 2.42 -0.11; H 3.09 0.11 0.04; H -0.67 -0.46 -3.09; C 3.02 -0.50 0.93; H 0.67 -0.15 3.18; Si 0.51 2.83 -2.03"}, "cell 3": {"from_its_crystal_eV": 1.9, "charge_correction_in_that_eV": 0.33, "film's_bonds_changed": "none", "neighbours_Å": "N 2.18", "guest's_Bader_charge_e": 0.71, "cell's_moment_μB": 0, "atoms_within_3.6_Å_of_the_guest_xyz": "N 2.01 -0.68 -0.48; H -1.50 0.12 2.17; H -0.87 -2.26 1.21; H -0.72 -1.95 -1.96; Si 2.13 0.27 -1.96; N -0.80 -0.29 2.78; H 1.78 1.87 1.50; H -0.66 2.61 -1.43; N 0.83 -0.11 -3.02; N 2.15 1.83 -1.38; H 0.21 3.17 0.00; H 2.24 -0.11 2.33; Si -0.81 -2.02 2.69; Si 0.37 -1.81 -2.98; Si 2.47 -2.40 -0.73; H -3.30 0.11 1.36"}, "cell 4": {"from_its_crystal_eV": 0.97, "charge_correction_in_that_eV": 0.29, "film's_bonds_changed": {"broken": {"Si–C": 2}}, "neighbours_Å": "C 2.02, N 2.30, Si 2.38, C 2.48, Si 2.71", "guest's_Bader_charge_e": 0.76, "cell's_moment_μB": 0, "lowest_empty_level": {"over_the_film's_valence_edge_eV": 2.69, "share_on_the_guest": 0.13}, "atoms_within_3.6_Å_of_the_guest_xyz": "C 0.98 -1.35 1.13; N 1.36 1.40 1.22; Si -1.81 1.53 -0.19; C 0.74 0.49 -2.31; H 0.17 -1.97 1.55; Si 2.15 -0.28 -1.63; H 0.81 2.11 1.69; Si 1.73 -0.05 2.27; H -2.20 2.02 1.17; Si 0.59 2.34 -2.11; C -0.88 2.96 -1.12; Si 2.53 2.15 0.08; C 3.27 0.60 -0.51; C -3.35 0.77 -1.03; H -2.99 0.33 -1.97"}}}, "+2": {"mean_from_its_crystal_eV": {"r²SCAN": 4.0, "r²SCAN+rVV10": 3.82, "PBEsol": 3.73}, "mean_from_the_free_atom_eV": {"r²SCAN": 1.16, "r²SCAN+rVV10": 0.79, "PBEsol": 0.66, "HSE06": 1.13, "DD-PBE0": 1.07}, "r²SCAN_lowest_sites": {"cell 1": {"from_its_crystal_eV": 4.36, "charge_correction_in_that_eV": 1.26, "film's_bonds_changed": "none", "neighbours_Å": "N 2.06, N 2.08, N 2.08", "guest's_Bader_charge_e": 1.14, "cell's_moment_μB": 1.0, "guest's_Hirshfeld_moment_μB": 0.56, "lowest_empty_level": {"over_the_film's_valence_edge_eV": -0.5, "share_on_the_guest": 0.48}, "atoms_within_3.6_Å_of_the_guest_xyz": "N -1.25 -1.63 0.04; N 0.95 -0.10 -1.85; N 1.76 -0.98 0.52; H -1.82 -1.51 0.88; H 2.42 -0.21 0.68; Si 1.85 -1.58 -1.18; H -1.73 0.13 2.24; H -1.68 1.08 -2.15; H -1.53 2.57 -0.26; H 0.59 2.70 1.70; Si -0.24 -0.50 -3.21; Si -0.36 -3.24 0.26; Si -2.37 -1.76 -1.42; N -1.17 -1.88 -2.67; Si 1.98 -2.20 1.85; H -3.13 -0.50 -1.48; Si 1.98 1.40 -2.54; C 0.92 -3.22 -1.17"}, "cell 2": {"from_its_crystal_eV": 3.85, "charge_correction_in_that_eV": 1.17, "film's_bonds_changed": {"broken": {"Si–C": 1}, "made": {"Si–N": 1}}, "neighbours_Å": "C 1.99, N 2.21, N 2.46", "guest's_Bader_charge_e": 0.97, "cell's_moment_μB": 1.0, "guest's_Hirshfeld_moment_μB": 0.43, "highest_filled_level": {"over_the_film's_valence_edge_eV": -1.0, "share_on_the_guest": 0.31}, "lowest_empty_level": {"over_the_film's_valence_edge_eV": 0.23, "share_on_the_guest": 0.36}, "atoms_within_3.6_Å_of_the_guest_xyz": "C -1.17 1.52 0.54; N -1.78 -1.25 -0.39; H 0.29 -1.55 1.71; N 0.44 -0.98 -2.22; H 1.76 1.55 -1.29; H 1.40 2.12 0.84; Si -0.68 -2.19 -1.47; Si 0.08 2.42 1.48; C -0.57 -1.48 2.40; Si -2.09 -1.56 1.34; Si -1.96 1.98 -1.08; Si 0.21 0.69 -3.02; N -1.32 1.31 -2.56; N -0.03 -3.32 -0.32; C 1.71 1.62 -2.38; Si -2.90 1.19 1.21; H 2.66 -0.37 2.04; H 2.85 -1.72 -0.74; N 0.06 1.72 3.08; Si -3.36 -0.64 -1.07"}, "cell 3": {"from_its_crystal_eV": 4.17, "charge_correction_in_that_eV": 0.99, "film's_bonds_changed": {"broken": {"Si–C": 1}, "made": {"Si–N": 1}}, "neighbours_Å": "C 2.10, N 2.19, N 2.34, Si 2.48", "guest's_Bader_charge_e": 0.88, "cell's_moment_μB": 1.0, "guest's_Hirshfeld_moment_μB": 0.45, "lowest_empty_level": {"over_the_film's_valence_edge_eV": -0.17, "share_on_the_guest": 0.4}, "atoms_within_3.6_Å_of_the_guest_xyz": "C 0.67 -0.61 -1.89; N -1.44 -1.59 -0.43; N 0.86 -2.13 0.45; Si 0.07 -2.20 -1.15; H 1.75 -0.43 -1.75; H -2.01 -1.14 -1.14; H -2.55 0.88 0.13; H -0.02 2.47 -1.17; H 1.87 -2.08 0.40; H 3.04 1.03 1.04; Si 0.31 -2.74 2.06; H -1.01 2.80 1.76; H 2.13 -1.64 2.20; H 0.94 1.10 3.19; C -3.08 1.60 -0.48"}, "cell 4": {"from_its_crystal_eV": 3.61, "charge_correction_in_that_eV": 0.91, "film's_bonds_changed": {"broken": {"Si–C": 2}}, "neighbours_Å": "C 2.03, N 2.31, Si 2.38, C 2.49, Si 2.71", "guest's_Bader_charge_e": 0.76, "cell's_moment_μB": 1.0, "atoms_within_3.6_Å_of_the_guest_xyz": "C 1.00 -1.34 1.15; N 1.39 1.40 1.21; Si -1.82 1.52 -0.23; C 0.75 0.48 -2.32; H 0.19 -1.96 1.56; Si 2.14 -0.30 -1.63; H 0.84 2.12 1.67; Si 1.75 -0.03 2.27; H -2.23 2.00 1.12; Si 0.60 2.33 -2.13; C -0.88 2.94 -1.15; Si 2.55 2.15 0.05; C 3.29 0.59 -0.54"}}}, "+3": {"mean_from_its_crystal_eV": {"r²SCAN": 6.43, "r²SCAN+rVV10": 6.2, "PBEsol": 5.85}, "mean_from_the_free_atom_eV": {"r²SCAN": 3.59, "r²SCAN+rVV10": 3.17, "PBEsol": 2.79, "HSE06": 3.24, "DD-PBE0": 3.13}, "r²SCAN_lowest_sites": {"cell 1": {"from_its_crystal_eV": 6.57, "charge_correction_in_that_eV": 2.51, "film's_bonds_changed": {"broken": {"Si–C": 1}, "made": {"Si–N": 1}}, "neighbours_Å": "C 1.94, N 1.98, N 2.11, N 2.32", "guest's_Bader_charge_e": 1.53, "cell's_moment_μB": 0, "atoms_within_3.6_Å_of_the_guest_xyz": "C -1.13 1.55 0.29; N 0.94 -1.26 1.20; N 1.46 0.49 -1.43; N -1.73 -1.44 -0.58; H -1.78 1.68 -0.58; H -0.52 2.44 0.42; H -1.75 1.42 1.18; H 1.85 1.40 -1.16; H -2.49 -0.77 -0.47; N 1.52 -2.13 -1.44; Si 1.13 -2.78 0.11; N -0.25 -0.80 -3.06; Si 2.73 -0.83 -1.39; H 0.67 1.93 2.46; Si 0.69 0.64 -3.07; Si -1.57 -1.63 -2.36; Si -0.01 -1.91 2.66; Si 2.66 -0.81 1.79; H -2.28 -1.02 2.30; Si -1.94 -2.79 0.68; H 3.06 1.67 0.08; H 1.85 2.99 0.06; C -1.80 -2.00 2.37"}, "cell 2": {"from_its_crystal_eV": 5.84, "charge_correction_in_that_eV": 2.66, "film's_bonds_changed": {"broken": {"Si–H": 1, "Si–C": 1}, "made": {"Si–N": 1}}, "neighbours_Å": "H 1.53, C 1.96, N 2.09, N 2.33", "guest's_Bader_charge_e": 1.39, "cell's_moment_μB": 0, "lowest_empty_level": {"over_the_film's_valence_edge_eV": 1.31, "share_on_the_guest": 0.21}, "atoms_within_3.6_Å_of_the_guest_xyz": "H 1.40 -0.34 0.52; C -1.11 1.51 0.57; N -1.67 -1.23 -0.28; N 0.47 -0.95 -2.08; H 0.33 -1.61 1.83; H 1.82 1.54 -1.18; Si -0.64 -2.21 -1.39; Si -2.03 -1.58 1.45; Si -1.94 2.02 -1.03; C -0.52 -1.52 2.51; Si 0.25 0.70 -2.94; Si -0.27 2.50 1.75; N -1.28 1.33 -2.48; C 1.76 1.63 -2.28; H 2.52 -0.38 2.14; N 0.04 -3.33 -0.24; Si -2.88 1.17 1.27; H 2.92 -1.71 -0.63; Si -3.30 -0.63 -0.99"}, "cell 3": {"from_its_crystal_eV": 6.6, "charge_correction_in_that_eV": 2.85, "film's_bonds_changed": {"broken": {"Si–N": 1}, "made": {"Si–N": 2}}, "neighbours_Å": "N 1.84, N 2.02, N 2.09, N 2.15", "guest's_Bader_charge_e": 1.69, "cell's_moment_μB": 0, "lowest_empty_level": {"over_the_film's_valence_edge_eV": 0.83, "share_on_the_guest": 0.33}, "atoms_within_3.6_Å_of_the_guest_xyz": "N 0.49 0.52 1.70; N -0.91 -1.77 -0.37; N -1.16 0.40 -1.70; N 1.08 -0.72 -1.71; H 2.29 0.66 0.15; Si 0.55 -2.34 -1.17; H -1.23 -2.36 0.41; H -1.67 1.27 -1.81; H 2.10 -0.61 -1.73; N -2.08 -0.36 1.83; Si -2.26 -0.96 -1.32; Si 2.09 1.14 1.54; Si -0.89 0.71 2.75; Si 0.07 0.17 -3.02; H 1.53 -2.80 -0.18; H -2.39 2.41 0.55"}, "cell 4": {"from_its_crystal_eV": 6.71, "charge_correction_in_that_eV": 2.69, "film's_bonds_changed": "none", "neighbours_Å": "H 1.64, N 1.98, N 1.99, N 2.01", "guest's_Bader_charge_e": 1.57, "cell's_moment_μB": 0, "lowest_empty_level": {"over_the_film's_valence_edge_eV": 0.11, "share_on_the_guest": 0.21}, "atoms_within_3.6_Å_of_the_guest_xyz": "H 0.39 1.52 0.47; N 1.45 -1.26 -0.49; N -1.68 -0.63 -0.85; N -0.72 -1.00 1.58; H 2.25 -1.02 0.07; H -1.70 1.86 -0.70; Si -1.68 -2.02 0.38; H 0.81 1.43 -2.15; Si 0.96 -1.42 2.25; C 2.17 0.05 1.87; Si -2.73 0.88 -0.23; H 2.73 0.14 0.93; Si 1.21 1.56 2.13; Si 1.86 -0.84 -2.18; C 1.82 1.02 -2.28; Si -1.35 -1.08 -2.68; Si -1.61 0.22 2.76; Si 1.11 -3.02 0.00; N -0.61 -3.23 -0.18; H 2.48 1.51 -1.56; C 0.47 -1.72 -2.94; C -0.11 1.26 3.28; C -2.92 1.13 1.69"}}}}, "doubts": ["Some of these results are doubtful; see the notes after them."], "notes_on_the_results": {"doubts": ["At charge 0 in cell 4, the film ends 0.07 eV lower in r²SCAN once the guest is taken out again, and that gain isn't counted.", "At charge +1 in cell 4, the film ends 0.07 eV lower in r²SCAN once the guest is taken out again, and that gain isn't counted.", "At charge +2 in cell 4, in r²SCAN, r²SCAN+rVV10, PBEsol, HSE06 and DD-PBE0, a hole lies in the film, or in a new bond between its anions.", "At charge +2 in cell 4, the program questions the state or energy in HSE06 and DD-PBE0 (gap_may_close).", "At charge +2, the cells' sites rank quite differently in DD-PBE0 than in r²SCAN, so the mean there is probably too high, and its levels unsure.", "At charge +3 in cell 4, the film ends 0.07 eV lower in r²SCAN once the guest is taken out again, and that gain isn't counted."]}, "run_times": ["the guest's starting places, by geometry alone, 4 runs: 13 s each on 4 vCPUs (AMD EPYC).", "relaxations with a learned potential, and not DFT, 32 runs (141 atoms): 5 to 29 s each on one shared H100.", "relaxations at each charge, in r²SCAN at the searches' cutoff, in our DFT code, 4 runs (141 atoms): 1,314 to 2,280 s each on 8 vCPUs (AMD EPYC, Intel Xeon).", "single points in r²SCAN, then r²SCAN+rVV10, then PBEsol, with the search for lower states, in our DFT code, 20 runs (140 to 141 atoms): 51 to 806 s each on 8 vCPUs (AMD EPYC, Intel Xeon).", "single points in HSE06, then DD-PBE0, with the search for lower states, in our DFT code, 20 runs (140 to 141 atoms): 12 to 46 s each on one H200.", "relaxations of the film with the guest taken out, in r²SCAN at the searches' cutoff, in our DFT code, 4 runs (140 atoms): 377 to 690 s each on 4 vCPUs (AMD EPYC).", "single points in r²SCAN, with the search for lower states, in our DFT code, 4 runs (140 atoms): 62 to 112 s each on 8 vCPUs (AMD EPYC, Intel Xeon).", "relaxations at each charge, in r²SCAN at the searches' cutoff, in our DFT code (141 atoms): 587 s on 4 vCPUs (AMD EPYC).", "the free atom in r²SCAN, in our DFT code (1 atoms): 166 s on 8 vCPUs (AMD EPYC).", "the free atom in r²SCAN+rVV10, in our DFT code (1 atoms): 173 s on 8 vCPUs (AMD EPYC).", "the free atom in PBEsol, in our DFT code (1 atoms): 154 s on 8 vCPUs (AMD EPYC).", "the free atom in HSE06, in our DFT code (1 atoms): 164 s on 8 vCPUs (AMD EPYC).", "the free atom in DD-PBE0, in our DFT code (1 atoms): 228 s on 8 vCPUs (AMD EPYC).", "the guest's own crystal, relaxed in r²SCAN, in our DFT code (4 atoms): 36 s on 8 vCPUs (AMD EPYC).", "the guest's own crystal, relaxed in r²SCAN+rVV10, in our DFT code (4 atoms): 31 s on 8 vCPUs (AMD EPYC).", "the guest's own crystal, relaxed in PBEsol, in our DFT code (4 atoms): 22 s on 8 vCPUs (AMD EPYC)."]}